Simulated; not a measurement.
{"formula": "NiPd3Cu4", "space_group": "Immm", "property": "magnetocrystalline anisotropy and orbital moments", "method": {"name": "r²SCAN with spin–orbit coupling, in the projected form, by second variation, summed by tetrahedra", "program": "dft", "known_error": "On 20 ferromagnetic metals in our tests, given their measured structures and orders, it had the measured easy direction for 16 and the anisotropy constant within a factor of two for 10, but another order can reverse its sign. r²SCAN has no unique form for spins that can tilt. On 60 random magnets with small cells, in the DFT code but with smearing, older PAW data and coarser k-meshes, the spin–orbit part in its multicollinear form, which we trust less, differed from the projected form's by a median of 21%, and had the other sign for 6. In the projected form, second variation came within 10% of self-consistent runs for 56 of the 58 of those that had both."}, "notes": ["The anisotropy is for 0 K, and includes the dipolar energy. We haven't tested the orbital moments against measurements.", "An element's sites are numbered as they come in the structure.", "The remaining notes are on the crystal's structure and ground state.", "r²SCAN can give a metal moments that are too large, or that the real one lacks, and can choose the wrong order."], "caution": "Some of these results are doubtful; see the notes after them.", "values": {"anisotropy_constant_MJ_per_m3": 0.0084, "anisotropy_energy_meV_per_magnetic_atom": 0.0053, "easy_axis": "a", "hard_axis": "b", "direction_is_clear_of_the_k_point_error": false, "spin_magnetisation_T": 0.1, "orbital_moments_μB": {"spins along a": {"Ni": 0.064, "Pd1": 0.019, "Pd2": 0.002, "Cu2": -0.001}, "spins along c": {"Ni": 0.065, "Pd1": 0.017, "Pd2": 0.002, "Cu2": 0.003}}}, "structure": {"cell": {"a": 2.745, "b": 4.283, "c": 17.363}, "sites": [["Ni", "2a", 0, 0, 0], ["Pd", "2c", 0.5, 0.5, 0], ["Pd", "4j", 0.5, 0, 0.3615], ["Cu", "4i", 0, 0, 0.2351], ["Cu", "4j", 0.5, 0, 0.1155]], "relaxed_in": "r²SCAN", "starting_structure": "a calculated one from the Alexandria database"}, "ground_state": {"method": "r²SCAN", "program": "dft", "energy_above_hull_meV_per_atom": 92, "magnetic_order": "ferromagnetic", "kind_of_order_is_decided_in_this_method": false}, "notes_on_the_results": {"notes": ["Spin–orbit coupling is added to the collinear state by second variation. In r²SCAN the spin moments within atomic spheres are Ni 0.72, Pd1 0.16 μB.", "The easiest direction comes out as a. Spins along c cost 0.0053 meV per magnetic atom more, and along b, the hardest, 0.0477. The barrier between the first two is K = 0.008 MJ/m³, to within about 0.048 from the k-points and how they are summed. K is too near its error, so which direction is easier isn't settled.", "In meV per magnetic atom, the energy along c less that along a is made of −0.0044 from spin–orbit coupling in second variation with smearing, +0.0035 from removing the smearing and +0.0063 from the dipolar fields between the atoms (without a sample's shape). Half the change in each element's spin–orbit energy is Ni −0.0163, Pd +0.0406, Cu −0.0280. That splits what two elements cause together equally between them, and would add up to the first part if second order were exact. The shares leave out what removing the smearing adds, so they are at best a rough guide to which element causes the anisotropy.", "Orbital moments are means over a site's atoms, projected on orthogonalised (Löwdin) atomic orbitals, in second variation, and positive where parallel to the atom's spin.", "The anisotropy field 2|K|/M would be 0.215 T and the hardness 1.05, but no field, magnetic hardness or energy product is given as a value, since K's sign isn't settled.", "The elements' parts nearly cancel, so second variation may be far off a self-consistent result.", "The dipolar part is summed over the spin density of the run without spin–orbit coupling. It leaves out each atom's field on itself, taking an atom to be all the points that lie nearest to it. With touching spheres as the atoms, it would be +0.0060 meV per magnetic atom, in place of +0.0063.", "In its projected form, r²SCAN sees the spin density only along the direction that is being tested, so a tilt of the spins away from that direction has no exchange field.", "The finest k-mesh has 3,240 points. The directions' energies are summed on it by tetrahedra, which have no smearing but converge more slowly with the k-mesh. The density, the spin and orbital moments and the elements' shares have a Gaussian smearing of 0.1 eV. The PAW data and the cutoff, of 528 eV, are the defaults of the DFT code.", "The remaining notes are on the crystal's structure and ground state.", "The magnetic order is undecided, since the lowest states are too close to rank with confidence."]}, "run_times": {"this_property": ["r²SCAN single point (8 atoms, 405 k-points, spin-polarised): 66 s on 4 vCPUs (Intel Xeon).", "NumPy and SciPy, dipolar sum over the spin density: 6 s on 4 vCPUs (Intel Xeon).", "r²SCAN single point with force-theorem magnetic anisotropy, continued from the converged state (8 atoms, 405 k-points, 3,240-point k-mesh for the non-self-consistent bands, spin-polarised): 8.4 min on 4 vCPUs (Intel Xeon).", "Together these used 39 vCPU-minutes."]}}